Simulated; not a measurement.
{"formula": "SrH2", "space_group": "Pnma", "property": "relaxed structure and ground state", "method": {"name": "r²SCAN+D3", "program": "dft", "in_general": "The crystal is relaxed with density functional theory in a plane-wave PAW code, using r²SCAN+D3, with spin. That is r²SCAN, a meta-GGA functional, with the D3(BJ) correction for dispersion forces. DFT starts from a learned potential's guess (PET-MAD or PET-OMat) where that lies near the starting structure, and from the starting structure too where the guess goes far. A few collinear magnetic orders are tried wherever a moment survives, and the relaxation keeps the starting symmetry unless such an order lowers it. All this is at 0 K, for perfectly ordered crystals, without zero-point energy, spin–orbit coupling or a Hubbard U. D3 adds an attraction between pairs of atoms, whose strength goes by their elements and their numbers of neighbours. It is used with Becke–Johnson damping and without its three-body term. D4 has one, but its pair terms differ too, since they depend on charges and have other fitted numbers. In the binding between layers, chains or molecules, that difference outweighed the triples in about half of 38 crystals that we compared. For some elements the pairs' strength can change abruptly with the number of neighbours, which put steps of up to 75 meV per atom in the energies of their measured crystals as we scaled the cells. Such steps turned up with Cr, Mn, Fe, Co, Ni, Ge, Mo, Tc, Ru, Pd, In, Sn, W, Re, Tl and Pb, though seldom with some of them."}, "structure": {"cell": {"a": 6.299, "b": 3.818, "c": 7.262}, "sites": [["Sr", "4c", 0.2396, 0.25, 0.1123], ["H", "4c", 0.3546, 0.25, 0.4283], ["H", "4c", 0.4729, 0.25, 0.8216]], "relaxed_in": "r²SCAN+D3", "starting_structure": "a measured one, of the deuterated compound, from the Crystallography Open Database", "before_relaxation": {"space_group": "Pnma", "cell": {"a": 6.361, "b": 3.857, "c": 7.303}, "sites": [["Sr", "4c", 0.2393, 0.25, 0.1105], ["H", "4c", 0.37, 0.25, 0.42], ["H", "4c", 0.45, 0.25, 0.83]]}}, "values": {"volume_Å3_per_atom": 14.55, "density_g_per_cm3": 3.41, "formation_energy_eV_per_atom": -0.698, "band_gap_eV": 3.64, "least_direct_gap_eV": 4.36, "magnetic_order": "none"}, "measured": ["Measured at 293 K: a = 6.361 Å, b = 3.857 Å and c = 7.303 Å (European Journal of Solid State and Inorganic Chemistry 33, 453, 1996; COD 4030810). That crystal had deuterium in place of hydrogen. The relaxed volume is 2.5% smaller. In the measured cell, the relaxed fractional coordinates put every atom but H within 0.02 Å of its measured place, and every H within 0.16 Å."], "notes_on_the_results": {"notes": ["Relaxed SrH₂: space group Pnma, 12 atoms in the primitive cell, 14.55 Å³ per atom, 3.41 g/cm³", "Neighbours: Sr has 9 H at 2.40 to 2.78 Å. H1 has 4 Sr (2 at 2.40, 1 at 2.41 and 1 at 2.44 Å). H2 has 5 Sr (1 at 2.57, 2 at 2.67 and 2 at 2.78 Å). The shortest Sr–Sr distance is 3.73 Å.", "DFT ends in this structure both from the starting structure and from a learned potential's guess.", "Formation energy: −0.698 eV per atom, from fcc Sr (space group Fm-3m, ferromagnetic in r²SCAN+D3, unlike the real metal; the moments lower it by about 8 meV per atom) and H₂ molecules.", "Magnetism: no moments survive from a start with parallel spins.", "Band gap (r²SCAN+D3): 3.64 eV, indirect, from Γ to a point near k = (0.46, 0.36, 0). The least direct gap is 4.36 eV, at a point near k = (0, 0, 0.28). Here k is in the reciprocal axes of the conventional cell."]}, "run_times": {"this_calculation": ["r²SCAN+D3 single point, 3 runs (12 atoms): from 7 s (54 k-points, spin-polarised) to 7 s (224 k-points) on 4 vCPUs (Intel Xeon), summing to 21 s.", "r²SCAN+D3 relaxation, 2 runs (12 atoms): 6 s (45 k-points, 4 steps) and 7 s (54 k-points, 5 steps) on 4 vCPUs (Intel Xeon).", "r²SCAN+D3 single point with band energies, 2 runs (12 atoms, 54 k-points): 6 s (bands at 31 k-points) and 9 s (bands at 88 k-points) on 4 vCPUs (Intel Xeon).", "s-dftd3, D3 dispersion energies at several volumes (12 atoms): 1 s on 4 vCPUs (Intel Xeon).", "Together these used 3.3 vCPU-minutes."]}}